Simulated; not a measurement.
{"formula": "NiCo2O6", "space_group": "C2/m", "property": "Bader charges", "method": {"name": "r²SCAN+U+rVV10 (U = 2.4 eV on Ni and 2.3 eV on Co), with Bader's analysis of the density", "program": "our DFT code", "known_error": "In our tests on over 100 crystals, our DFT code's and VASP's mean charges of an element differed by 0.01 e in the median, and by about 0.3 e at most, in perchlorates, where our DFT code's match a calculation with all the electrons."}, "notes": ["A Bader charge is not an oxidation state: in a salt it's usually smaller, and in an alloy it also counts how the atoms share the space.", "Our own script averages the atoms' charges, and gives any maximum of the density on a bond between two like atoms of a non-metal or metalloid to those atoms.", "The remaining notes are on the crystal's structure and ground state.", "In our tests on oxides, the gap in r²SCAN with a U missed measured ones by 0.5 eV on average, and was about as often too wide as too narrow.", "r²SCAN+U+rVV10 can choose the wrong magnetic order, or give one to a crystal that really has none."], "values": {"mean_charges_e": {"Ni": 1.55, "Co": 1.69, "O": -0.82}, "mean_basin_volumes_Å3": {"Ni": 6.7, "Co": 6.7, "O": 11.4}}, "structure": {"cell": {"a": 11.899, "b": 2.794, "c": 5.43, "beta": 100.81}, "sites": [["Ni", "2a", 0, 0, 0], ["Co", "4i", 0.3338, 0, 0.6668], ["O", "4i", 0.1575, 0, 0.1032], ["O", "4i", 0.1748, 0, 0.5633], ["O", "4i", 0.4928, 0, 0.7712]], "relaxed_in": "r²SCAN+U+rVV10 (U = 2.4 eV on Ni and 2.3 eV on Co)", "starting_structure": "a calculated one from the Materials Project"}, "ground_state": {"method": "r²SCAN+U+rVV10", "program": "our DFT code", "energy_above_hull_meV_per_atom": 185, "magnetic_order": "antiferromagnetic"}, "run_times": {"this_property": ["Our DFT code, r²SCAN+U+rVV10 single point with Bader charges (18 atoms, 240 k-points, spin-polarised): 49 s on 16 vCPUs (AMD EPYC)."]}}